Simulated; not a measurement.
{"formula": "Zr", "space_group": "P6_3/mmc", "property": "dilute substitutional solute", "of": {"solute": "Ir"}, "method": {"name": "r²SCAN supercell, relaxed in a fixed cell and corrected for its strain", "program": "dft", "known_error": "In pure non-magnetic metals, plain r²SCAN missed 22 measured heats of solution by 0.13 eV on average and up to 0.5, 32 changes of volume by 0.6 Å³ and up to 3.8, with transition metals' the worst, and 18 bindings with a vacancy by 0.07 eV and up to 0.2, and all three heats at saturation were 0.3 to 0.7 eV too high."}, "notes": ["One atom of Ir took the place of one of Zr in a supercell of 48 atoms that repeats every 10.3 Å, and the atoms were relaxed in the fixed cell.", "No site between the atoms was calculated. Each relaxation kept its starting symmetry, so a lower form with less would have been missed. Zero-point motion and the entropy of vibrations are left out."], "structure": {"cell": {"a": 3.246, "c": 5.153}, "sites": [["Zr", "2c", "1/3", "2/3", 0.25]], "relaxed_in": "r²SCAN", "starting_structure": "a measured one from the Crystallography Open Database"}, "values": {"replaces": "Zr", "heat_of_solution_from_its_element_eV": -0.48, "heat_of_solution_at_saturation_eV": 1.82, "change_of_volume_Å3_per_solute_atom": -15.7, "strongest_binding_with_a_neighbouring_vacancy_eV": 0.46}, "ground_state": {"method": "r²SCAN", "program": "dft", "energy_above_hull_meV_per_atom": 12, "magnetic_order": "none"}, "notes_on_the_results": {"notes": ["Its heat of solution is −0.48 eV, counted from fcc Ir (space group Fm-3m), so dissolving it gives off heat. At saturation the heat is 1.82 eV, with a chemical potential, counted from the element at 0 K, of −2.30 eV for Ir, in equilibrium with solid Zr₂Ir from Alexandria. That heat depends on how stable solid Zr₂Ir really is, for which only a predicted structure was used. The higher that is, the less dissolves.", "Relaxing moves the nearest atoms: 12 Zr by 0.09 Å inwards on average. By the cell's stress and the host's bulk modulus, each atom of Ir would shrink the crystal by 15.7 Å³, or 67% of a mean atom's volume. For the fixed cell's strain, 0.04 eV has been taken off its energy there. For so large a misfit, larger cells changed the heats by up to 0.2 eV in our tests. The Ir has next to no moment.", "Its binding energy with a vacancy of Zr at 3.19 Å is 0.46 eV, so they attract. There the Ir hardly moves towards the empty site or away. With other neighbours it is 0.34 eV for Zr at 3.25 Å. Each is counted from the solute and the vacancy in cells of their own, with every cell corrected for its strain.", "The remaining notes are on the crystal's structure and ground state.", "r²SCAN puts another form of this element lower, and its energy above the hull is measured from that."]}, "run_times": {"this_property": ["Choice of a supercell: 3 s on 16 vCPUs (AMD EPYC).", "r²SCAN single point, 3 runs (2 atoms, 3,600 k-points): 5 to 8 s each on 4 vCPUs (AMD EPYC), summing to 20 s.", "r²SCAN single point, 10 runs: from 1.8 min to 8.8 min (both of those: 47 atoms, 3×3×3 k-mesh, spin-polarised) on 16 vCPUs, summing to 34 min.", "r²SCAN relaxation in a fixed cell, 8 runs (3×3×3 k-mesh): from 39 s (48 atoms, 4 steps) to 4.3 min (47 atoms, 13 steps) on 16 vCPUs, summing to 14 min.", "Together these used 13 vCPU-hours.", "Its runs, timed or not, include those on the perfect crystal, but not any shared ones behind its elements' energies and its competing phases."]}}